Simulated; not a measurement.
{"formula": "Ba5PbP2", "space_group": "I4/mcm", "property": "effective masses", "method": {"name": "r²SCAN+rVV10 without spin–orbit coupling or phonons, as the bare bands' conductivity masses, averaged over each edge's carriers at 300 K", "program": "The DFT code and BoltzTraP2 26.3.1", "known_error": "Our tests don't cover masses that fail their checks, or that are from a gap under 0.1 eV."}, "notes": ["The remaining notes are on the crystal's structure and ground state.", "Without spin–orbit coupling, the gap in r²SCAN+rVV10 of a compound of Pb, Bi or Po can be far wider than the real one, as it is in PbTe and Bi₂Te₃."], "caution": "Some of these results are doubtful; see the notes after them.", "structure": {"cell": {"a": 8.79, "c": 15.829}, "sites": [["Ba", "4c", 0, 0, 0], ["Ba", "16l", 0.1567, 0.6567, 0.1294], ["Pb", "4a", 0, 0, 0.25], ["P", "8h", 0.3445, 0.8445, 0]], "relaxed_in": "r²SCAN+rVV10", "starting_structure": "a guess, made by putting other elements into another crystal's structure, and relaxing or resizing it with learned potentials"}, "values": {"electron_mass_mₑ": null, "hole_mass_mₑ": null}, "ground_state": {"method": "r²SCAN+rVV10", "program": "dft", "energy_above_hull_meV_per_atom": 0, "magnetic_order": "none"}, "notes_on_the_results": {"notes": ["Carrier masses, by BoltzTraP2 on the DFT code's bands in r²SCAN+rVV10 without spin–orbit coupling, whose gap is 0.08 eV. They are averaged over the carriers in all of a band edge's valleys at 300 K, with one relaxation time. Below, k is in the reciprocal axes of the conventional cell. The figures in these notes are only a guide, and aren't given as values.", "Electrons, whose edge lies at the zone-boundary point k = (0, 0, 1): 0.33 mₑ in the ab plane and 3.50 along c, with a harmonic mean of 0.48. Their density-of-states mass, with all bands and valleys, is 0.88 mₑ. At the edge's own wavevector, the next band lies 0.63 eV higher. Among the states within 0.1 eV of the edge, that vertical distance falls to zero.", "Holes, whose edge lies at the zone-boundary point k = (0, 0, 1): 1.19 mₑ in the ab plane and 0.24 along c, with a harmonic mean of 0.52. Their density-of-states mass, with all bands and valleys, is 0.63 mₑ. At the edge's own wavevector, the next band lies 0.41 eV lower. Among the states within 0.1 eV of the edge, that vertical distance falls to about 0.32 eV.", "With a gap under 0.1 eV the masses are unsure, since a slight error in the levels could close it, or change a light mass greatly.", "The remaining notes are on the crystal's structure and ground state.", "Spin–orbit coupling takes the ground state's density of states at the Fermi level from 0.00 to 0.03 per eV per atom."]}, "run_times": {"this_property": ["r²SCAN+rVV10 single point with band energies, 6 runs (16 atoms, 36 k-points): from 14 s (bands at 18 k-points) to 61 s (bands at 320 k-points) on 16 vCPUs (Intel Xeon), summing to 4.5 min.", "BoltzTraP2, band interpolation and Boltzmann transport (16 atoms, 5 bands, 495 irreducible k-points): 8 s on 4 vCPUs (Intel Xeon).", "Together these used 73 vCPU-minutes."]}}